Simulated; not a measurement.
{"step": "Mo(cyclo[CCHCHCHCHCH])(C6H6)* → Mo(C6H6)* + cyclo[CCHCHCHCHCH]*", "abbreviations": {"C6H6": "benzene, C6H6"}, "face": "hexagonal MoSi₂(10-11)", "about": "Part of a network of reactions for the thermal atomic layer deposition of MoSi2 on itself. The slab was cut from the crystal at rev-vdW-DF2's lattice (a = 4.612, c = 6.600 Å), and is 6.8 Å thick, with its lowest 45% of atoms held and Si outermost. In rev-vdW-DF2 it had the lowest surface energy, by only 0.7%, of 24 endings of 6 low-index faces that aren't polar, each in its smallest cell, at chemical potentials midway between those of the film's equilibria with its two neighbouring solids. In rev-vdW-DF2's tests of this slab with Cl, CO and an adatom, a finer k-mesh than the energies' moved an energy of adsorption by up to 0.02 eV (1.5%), a wider cell (where the site was the same) by 0.02 eV (1.3%), and more held layers by 0.03 eV (2.0%), where the percentages are of those energies' mean size. The solid MoSi2 of a cycle's reactions is the usual form, against which this one's static energy is +0.028 eV an atom in rev-vdW-DF2. The film is taken to be this form of the crystal, though it may grow in another, or be amorphous.", "method": "Plane-wave PAW DFT in our DFT code. rev-vdW-DF2 made the structures and vibrations, from starts that learned potentials proposed, and r²SCAN+rVV10, optB88-vdW and RPBE are single points on those structures. optB88-vdW is close kin to rev-vdW-DF2, so their agreement shows little, and RPBE has no dispersion, so it binds large fragments too weakly. A star marks what is adsorbed. Each fragment is alone in its cell on a clean face, where a film that grows is crowded and rough. Energies are electronic, with no zero-point energy unless they say so. The slab is Mo30Si70, with its lowest 45 atoms held, in a cell of 1.78 nm² by 25 Å, with a dipole correction. Its k-mesh is 2×2 shifted for structures and 2×2 shifted for energies, which are extrapolated from a Gaussian smearing of 0.2 eV. Each energy had a search for lower electronic states. rev-vdW-DF2's also tested for a magnet, and the other methods have spin only where it found one. Wavenumbers are with the slab held still, so by the reduced mass the stretch of a bond to one of its atoms is too low, by up to about half where that atom is much the lighter. Reactants and products are each at their lowest found, and apart, from runs that aren't among those timed here. Atoms count as bonded within 1.22 times the sum of their covalent radii plus 0.1 Å, and hollows of different stacking aren't told apart.", "search": "The learned potential PET-MAD began 32 scans, and refined the lowest, which it also tried at 24 other places. Another learned potential climbed from 32 copies of the lowest tops. DFT tried 4 of the lowest paths, and a lower one may exist. Moves between sites and conformers are taken to be faster than the step. One calculator jumped between all these structures, which is the likely cause of any warning on its trajectory's energy.", "known_errors": ["Against 15 barriers of small molecules on Ru, Rh, Ir and NiAl, derived from measurements (three are those of functionals that match molecular beams, one of them RPBE), the mean absolute error was 0.41 eV (46% of the mean size) in rev-vdW-DF2, 0.50 (55%) in r²SCAN+rVV10, 0.35 (39%) in optB88-vdW and 0.16 (18%) in RPBE. On average rev-vdW-DF2 put the 7 from the gas 0.56 eV (77%) too low, the 5 splittings on the surface 0.29 eV (31%) too low and the 3 recombinations 0.28 eV (22%) too high. In rev-vdW-DF2, 29 differences between them of over 0.2 eV (0.87 on average) were 58% off, and 86% had the right sign. So rev-vdW-DF2 missed our pass mark (0.2 eV and 25%, with differences under 50% off and 85% right in sign). RPBE met it. Trends between faces are barely tested. No measured case had a halogen, a precursor or a large ligand, or was on Mo or a silicide.", "In all 26 whole reactions that were checked against tabulated enthalpies (of metal halides, carbonyls and RuO₄), all four methods put the way from the gaseous precursor to the film too far uphill, by a mean 1.6 to 1.9 eV a molecule (47% to 57% of the mean size). Their spread doesn't show this error, and how it's shared among the steps is unknown.", "A random 162 steps were searched again on PET-MAD alone, about three times as hard and from another seed. In rev-vdW-DF2 its top was over 0.1 eV lower (about 14% of a typical barrier) in 24, and that much higher in 11. Only 10 of the lower ones were converged saddles that lead to the products, and those were at most 0.5 eV lower.", "As a test of the program alone, VASP made r²SCAN+rVV10 single points on the same structures for 1099 steps of smaller fragments without spin. Its barriers differed from our DFT code's by a mean 0.004 eV (0.6% of their mean size), and by at most 0.03."], "outcome": "The top is a saddle that was converged on DFT's forces, with a negative curvature along its mode. DFT relaxations from its two sides gave the structures before and after it. Those could stop at 0.05 eV/Å, so either may be a shelf and no true minimum.", "top_above_the_reactants_eV": {"rev-vdW-DF2": 0.06, "r²SCAN+rVV10": 0.05, "optB88-vdW": 0.03, "RPBE": -0.02, "range": "0.08 eV, of values near zero (0.03 eV without RPBE)"}, "reaction_energy_eV": {"rev-vdW-DF2": -0.73, "r²SCAN+rVV10": -0.74, "optB88-vdW": -0.76, "RPBE": -1.2, "range": "0.47 eV, 55% of their mean size (0.03 eV without RPBE)", "signs": "agree"}, "rates": {"about": "By transition-state theory, at kT/h over the highest in free energy of the top and the two sides, with no tunnelling, diffusion or count of equivalent paths. Where two fragments meet, a constant is per site, and is to be multiplied by both coverages. The adsorbate's atoms vibrate harmonically on a rigid slab, with imaginary modes and those under 50 cm⁻¹ raised to that, which understates the entropy of what is loosely bound.", "°C": [200, 300, 400], "forward": {"rev-vdW-DF2_zero_point_change_to_the_top_eV": -0.01, "rev-vdW-DF2_prefactor_over_the_top_at_300_°C_per_s": "4.1e+12", "log10_rate_constant_per_s": {"rev-vdW-DF2": [12.1, 12.2, 12.3], "r²SCAN+rVV10": [12.1, 12.2, 12.3], "optB88-vdW": [12.4, 12.4, 12.5], "RPBE": [12.9, 12.9, 12.8], "range": [0.8, 0.7, 0.5], "range_without_RPBE": [0.3, 0.2, 0.2]}}, "backward": {"rev-vdW-DF2_zero_point_change_to_the_top_eV": -0.01, "rev-vdW-DF2_prefactor_over_the_top_at_300_°C_per_s": "7.9e+11", "log10_rate_constant_per_s": {"rev-vdW-DF2": [3.6, 5.1, 6.1], "r²SCAN+rVV10": [3.6, 5.1, 6.1], "optB88-vdW": [3.5, 5.0, 6.0], "RPBE": [-0.5, 1.6, 3.2], "range": [4.1, 3.5, 2.9], "range_without_RPBE": [0.1, 0.1, 0.1]}}}, "in_rev-vdW-DF2": {"apart": {"Mo(cyclo[CCHCHCHCHCH])(C6H6)*": "Mo to 1 Mo and 4 Si; C to 1 Si", "Mo(C6H6)*": "Mo to 1 Mo and 4 Si", "cyclo[CCHCHCHCHCH]*": "C to 1 Si"}, "along_the_path": {"before": {"eV_against_the_top_on_the_structures_mesh": -0.04, "parting_Mo1–C14_Å": 2.46, "bonded": "Mo to 1 Mo and 4 Si; C to 1 Si"}, "top": {"eV_against_the_top_on_the_structures_mesh": 0.0, "parting_Mo1–C14_Å": 2.79, "bonded": "Mo to 1 Mo and 4 Si; C to 1 Si"}, "after": {"eV_against_the_top_on_the_structures_mesh": -0.43, "parting_Mo1–C14_Å": 3.6, "bonded": "Mo to 1 Mo and 4 Si; C to 1 Si"}}, "at_the_top": {"bonds_to_the_slab_Å": {"Mo1–Si(s)": [2.54, 2.63, 2.65, 2.66], "Mo1–Mo(s)": [3.15], "C14–Si(s)": [1.89]}, "own_bonds_Å": {"Mo1–C2": 2.37, "Mo1–C4": 2.34, "C2–C4": 1.43, "Mo1–C6": 2.34, "C4–C6": 1.42, "Mo1–C8": 2.32, "C6–C8": 1.42, "Mo1–C10": 2.35, "C8–C10": 1.42, "Mo1–C12": 2.38, "C2–C12": 1.41, "C10–C12": 1.42, "C14–C15": 1.43, "C15–C17": 1.4, "C17–C19": 1.39, "C19–C21": 1.41, "C14–C23": 1.42, "C21–C23": 1.39}, "bader_charge_e": -0.24, "bader_charges_e": {"Mo1": 0.71, "C2": -0.11, "C4": -0.12, "C6": -0.11, "C8": -0.11, "C10": -0.11, "C12": -0.1, "C14": -0.73, "C15": -0.08, "C17": -0.02, "C19": -0.02, "C21": -0.02, "C23": -0.02}, "work_function_eV": {"clean": 5.08, "with_it": 3.98}, "d_band_centre_of_the_bonded_atoms_when_clean_eV": -0.27, "largest_move_of_a_slab_atom_Å": 0.44, "wavenumbers_cm-1": "93i 43 57 61 84 111 129 149 165 181 194 236 284 302 316 398 404 417 428 584 590 603 609 642 692 712 772 823 830 850 889 899 921 945 948 964 971 972 992 997 999 1009 1034 1060 1120 1121 1133 1149 1171 1274 1309 1321 1383 1400 1417 1424 1444 1474 1487 1525 1554 3046 3067 3074 3075 3080 3083 3091 3098 3109 3115 3123", "structure_Å": "Mo1 0.00 0.00 1.18; C2 -0.62 0.97 3.24; H3 -0.44 2.00 3.56; C4 -1.80 0.63 2.53; H5 -2.58 1.38 2.36; C6 -2.02 -0.71 2.11; H7 -2.93 -0.98 1.57; C8 -1.04 -1.70 2.36; H9 -1.21 -2.73 2.05; C10 0.13 -1.37 3.08; H11 0.90 -2.12 3.26; C12 0.32 -0.04 3.53; H13 1.24 0.22 4.06; C14 2.75 -0.14 1.67; C15 2.80 1.18 2.21; H16 2.28 1.99 1.71; C17 3.45 1.43 3.43; H18 3.49 2.45 3.81; C19 4.05 0.38 4.13; H20 4.56 0.58 5.07; C21 3.98 -0.93 3.63; H22 4.44 -1.75 4.18; C23 3.34 -1.19 2.42; H24 3.32 -2.21 2.03; Mo(s) -1.30 0.06 -1.69; Si(s) 0.91 1.33 -0.93; Si(s) 0.22 -1.92 -0.47; Si(s) 2.26 -0.55 -0.11; Si(s) -1.32 1.97 0.05"}}, "notes": ["Whatever has over nine atoms other than H is in a wider cell than the rest. Each energy is taken against its own cell's clean slab."], "run_times": ["a search for a fragment's poses with the learned potential PET-MAD (124 atoms): 2,117 s on 16 vCPUs (Intel Xeon).", "a search for a step's saddles with the learned potential PET-MAD (124 atoms): 1,935 s on 16 vCPUs (AMD EPYC).", "rev-vdW-DF2 search for a saddle and its ends in our DFT code, with the learned potential PET-MAD choosing the steps, 2 runs (124 atoms): 976 to 3,406 s each on 16 vCPUs (AMD EPYC).", "rev-vdW-DF2 relaxation of a slab in our DFT code (100 atoms): 159 s on 16 vCPUs (Intel Xeon).", "rev-vdW-DF2 single point on a slab in our DFT code, with a search for lower electronic states, 3 runs (100 to 124 atoms): 22 to 518 s each on 16 vCPUs (AMD EPYC, Intel Xeon).", "r²SCAN+rVV10 single point on a slab in our DFT code, with a search for lower electronic states, 2 runs (100 to 124 atoms): 117 to 160 s each on 16 vCPUs (AMD EPYC).", "optB88-vdW single point on a slab in our DFT code, with a search for lower electronic states, 2 runs (100 to 124 atoms): 34 to 107 s each on 16 vCPUs (AMD EPYC, Intel Xeon).", "RPBE single point on a slab in our DFT code, with a search for lower electronic states, 2 runs (100 to 124 atoms): 27 to 36 s each on 16 vCPUs (AMD EPYC).", "searches for saddles and their ends with a learned potential, and not DFT (124 atoms): 25 s on one shared H100.", "rev-vdW-DF2 force constants of an adsorbate by finite differences in our DFT code, 4 runs (124 atoms): 527 to 2,449 s each on 16 vCPUs (AMD EPYC, Intel Xeon)."]}